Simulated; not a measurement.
{"formula": "CdS", "space_group": "P6_3mc", "property": "a dopant's or impurity's charge states, levels and formation energy", "of": {"defect": "interstitial F"}, "series": ["Guests between the atoms in CdS (P6_3mc)", "F between the atoms in different crystals"], "results": {"r²SCAN+rVV10": {"method": {"name": "r²SCAN+rVV10 supercell at one k-point, searched from several starting structures in PBEsol, with more supplied afterwards, corrected for its size, and set against HSE06's band edges, with the energies of the states that are stable or nearly so from a larger supercell of 96 atoms", "program": "VASP 6.6.1 for the supercells and the alignment of the band edges, and our DFT code for the host's permittivities, gap in HSE06 and competing phases, with our own scripts for the search, the relaxations and the size correction", "known_error": "As it's run here, against 10 measured levels of interstitials (all in Si or Ge), this method was 0.08 eV off on average, or 7% of the gap (18% at worst), where guessing mid-gap is 27% off. Any that it didn't find in the gap (2) count as at its edge. That passed our mark. The tests of the method as it's run here weren't blind: the calculation, and our rules for which values count, were refined after results on those cases had been seen, though nothing was fitted to them. Formation energies were checked only for 8 interstitial 3d metals in Si, and were 0.43 eV (16%) from measured ones on average, and mostly too low.", "formation_energies": "They are VASP's, all raised by 0.01 eV, which is our DFT code's difference from it on single points at a charge of −1, each with its own elements. That is because VASP's PAW files here are lighter."}, "values": {"host_band_gap_in_HSE06_eV": 2.23, "stable_charges": [1, -1], "transition_levels": [{"charges": "+1/-1", "above_valence_band_eV": 0.59, "below_conduction_band_eV": 1.64}], "formation_energy_with_fermi_level_at_valence_band_top_eV": {"+1": 0.84, "-1": 2.01}, "formation_energy_with_fermi_level_in_mid_gap_eV": 0.9, "growth_for_these_energies": {"favours_the_defect": "most", "chemical_potentials_from_elements_at_0_K_eV": {"F": -3.02}, "in_equilibrium_with": ["elemental S", "solid CdF₂ from the Materials Project"]}}, "bader_charges": {"method": "Bader's partition of r²SCAN+rVV10's density in our DFT code, on VASP's structures and spins, in units of e. They are usually much smaller than formal charges.", "by_the_cell's_charge": {"+1": {"guest": -0.78, "nearest_neighbours": [{"element": "Cd", "count": 3, "mean_charge": 1.05, "in_the_perfect_crystal": 0.94}, {"element": "S", "count": 1, "mean_charge": -0.45, "in_the_perfect_crystal": -0.94}]}, "−1": {"guest": -0.82, "nearest_neighbours": [{"element": "Cd", "count": 3, "mean_charge": 1.03, "in_the_perfect_crystal": 0.94}]}}}, "second_code": {"method": "Our DFT code repeated the stable states in r²SCAN+rVV10 as single points on VASP's structures and spins, with its own PAW files and its own energies of the elements. It then searched each for a lower electronic state, with the spin free and the atoms held. The structures, the band edges, any change in a larger supercell and any hydrogen-like estimate are taken from the first calculation, so those aren't checked.", "levels_above_valence_band": {"(+1/−1)": {"VASP_eV": 0.59, "dft_eV": 0.58, "difference_as_percent_of_the_gap": -0.4}}, "formation_energy_from_the_elements_in_mid_gap": {"VASP_eV": -2.13, "dft_eV": -2.12, "difference_as_percent": 0.7}, "search_by_charge": {"+1": "It found no state more than 0.05 eV lower.", "−1": "It found no state more than 0.05 eV lower."}}}, "HSE06": {"method": {"name": "HSE06 supercell at one k-point, with the atoms relaxed from where r²SCAN+rVV10 left them after a search in PBEsol, and from the structures that were supplied afterwards, and corrected for its size, with r²SCAN+rVV10's changes of energy in a larger supercell of 96 atoms", "program": "Our DFT code, after the semilocal runs in VASP 6.6.1, with our own scripts for the search, the relaxations and the size correction", "known_error": "As it's run here, against 9 measured levels of interstitials (all in Si or Ge), this method was 0.13 eV off on average, or 12% of the gap (28% at worst), where guessing mid-gap is 26% off. Any that it didn't find in the gap (2) count as at its edge. That missed our pass mark, since it lacked over a fifth of the levels. It gave no value for 1 more. The tests of the method as it's run here weren't blind: the calculation, and our rules for which values count, were refined after results on those cases had been seen, though nothing was fitted to them."}, "values": {"host_band_gap_eV": 2.23, "stable_charges": [1, -1], "transition_levels": [{"charges": "+1/-1", "above_valence_band_eV": 0.71, "below_conduction_band_eV": 1.52}]}}, "DD-RSH-CAM": {"method": {"name": "DD-RSH-CAM supercell at one k-point, with the atoms relaxed from where r²SCAN+rVV10 left them after a search in PBEsol, and from the structures that were supplied afterwards, and corrected for its size, with r²SCAN+rVV10's changes of energy in a larger supercell of 96 atoms", "program": "Our DFT code, after the semilocal runs in VASP 6.6.1, with our own scripts for the search, the relaxations and the size correction", "known_error": "As it's run here, against 9 measured levels of interstitials (all in Si or Ge), this method was 0.23 eV off on average, or 20% of the gap (54% at worst), and mostly too high, where guessing mid-gap is 26% off. Any that it didn't find in the gap (2) count as at its edge. That missed our pass mark, since it lacked over a fifth of the levels. It gave no value for 1 more. The tests of the method as it's run here weren't blind: the calculation, and our rules for which values count, were refined after results on those cases had been seen, though nothing was fitted to them."}, "values": {"host_band_gap_eV": 2.81, "stable_charges": [1, -1], "transition_levels": [{"charges": "+1/-1", "above_valence_band_eV": 1.06, "below_conduction_band_eV": 1.75}]}}}, "agreement": "The functionals r²SCAN+rVV10, HSE06 and DD-RSH-CAM agree that this defect can turn positive (a donor level) or negative (an acceptor level), and that it is stable at a charge of +1 and −1. A level counts here however deep it is, and needn't dope the crystal. The one level that can be compared is (+1/−1): r²SCAN+rVV10, HSE06 and DD-RSH-CAM put it 26%, 32% and 38% of the way up their gaps, and differ by 12% of the gap. These results aren't independent: they share the structures that were supplied, the hybrids otherwise start from r²SCAN+rVV10's structures and spins, or from each other's, and try no other charge, and r²SCAN+rVV10 takes HSE06's band edges.", "formation_energy_from_the_elements_in_mid_gap": {"about": "The guest comes from its element at 0 K, and any atom that it replaces returns to its own, so no compound limits their chemical potentials. The Fermi level is in the middle of HSE06's gap, and each method has its own lowest charge there. The elements have r²SCAN's structures and magnetic orders in each method, but for weak moments and moves worth under 0.05 eV, and any change that r²SCAN found in a larger supercell is added in each. Unless it's noted otherwise, the r²SCAN and rev-vdW-DF2 values are VASP's, shifted by our DFT code's difference from it on single points in r²SCAN. The HSE06 value comes from the same code and supercells as its levels, with no dispersion forces. The rev-vdW-DF2 value comes from single points in VASP on r²SCAN's structures and spins, at each charge within 0.5 eV of the lowest in r²SCAN. HSE06's and rev-vdW-DF2's formation energies haven't been checked against measurements.", "r²SCAN+rVV10": {"program": "VASP, shifted towards our DFT code", "charge": -1, "energy_eV": -2.12}, "HSE06": {"program": "our DFT code", "charge": -1, "energy_eV": -1.57, "by_charge_with_fermi_level_at_valence_band_top_eV": {"+1": -1.87, "−1": -0.46}}, "rev-vdW-DF2": {"program": "VASP, shifted towards our DFT code", "charge": -1, "energy_eV": -1.88}, "agreement": {"on_the_sign": "they agree", "spread_eV": 0.55, "spread_as_percent_of_the_mean_size": 30}}, "explaining_quantities": {"about": "These are for the first supercell, and the charges that came out stable, except those whose energy is only an estimate. Each functional relaxes from the last one's structure, and stops once it's predicted to gain under 8 meV more (16 in r²SCAN, after its first step), so distances may be a few hundredths of an Å off its own minimum, or still the last one's. One k-point can split bonds that should be equal, by as much as 6% for a soft centre in a narrow gap, and so a splitting of that size doesn't show a real distortion. A guest's move off its site may be false too. Orbitals are Kohn–Sham ones at the supercell's one k-point, which misses the band edges, and count from that functional's own valence-band top with no correction for the cell's charge, so they aren't transition levels. The nearest atoms needn't all be bonded.", "host_band_edges_on_r²SCAN+rVV10's_structure_with_the_mean_potentials_aligned": {"r²SCAN+rVV10": {"valence_band_top_eV": 0.0, "conduction_band_bottom_eV": 1.6}, "HSE06": {"valence_band_top_eV": -0.38, "conduction_band_bottom_eV": 1.85}}, "host_static_permittivity_in_r²SCAN_principal_values": [8.5, 8.5, 9.1], "r²SCAN+rVV10": {"moments_and_shares": "within VASP's atomic spheres", "by_charge": {"+1": {"no_atom_moved_in_this_functional": true, "nearest_atoms_Å": {"Cd": [2.28, 2.36, 2.36], "S": [2.67]}, "largest_move_of_a_host_atom_Å": 1.89, "the_cell's_moment_μB": 0, "highest_filled_orbital": {"eV": -0.18, "percent_on_the_guest": 1}, "lowest_empty_orbital": {"eV": 2.38, "percent_on_the_guest": 2}}, "-1": {"no_atom_moved_in_this_functional": true, "nearest_atoms_Å": {"Cd": [2.33, 2.34, 2.34], "S": [3.01]}, "largest_move_of_a_host_atom_Å": 0.25, "the_cell's_moment_μB": 0, "highest_filled_orbital": {"eV": -0.11, "percent_on_the_guest": 0}, "lowest_empty_orbital": {"eV": 2.61, "percent_on_the_guest": 0}}}}, "HSE06": {"moments_and_shares": "Hirshfeld's and Voronoi's, in our DFT code", "by_charge": {"+1": {"nearest_atoms_Å": {"Cd": [2.28, 2.36, 2.36], "S": [2.68]}, "largest_move_of_a_host_atom_Å": 1.9, "the_cell's_moment_μB": 0, "highest_filled_orbital": {"eV": -0.19, "percent_on_the_guest": 1}, "lowest_empty_orbital": {"eV": 3.06, "percent_on_the_guest": 3}}, "-1": {"no_atom_moved_in_this_functional": true, "nearest_atoms_Å": {"Cd": [2.33, 2.34, 2.34], "S": [3.01]}, "largest_move_of_a_host_atom_Å": 0.25, "the_cell's_moment_μB": 0, "highest_filled_orbital": {"eV": -0.13, "percent_on_the_guest": 0}, "lowest_empty_orbital": {"eV": 3.24, "percent_on_the_guest": 0}}}}, "DD-RSH-CAM": {"moments_and_shares": "Hirshfeld's and Voronoi's, in our DFT code", "by_charge": {"+1": {"nearest_atoms_Å": {"Cd": [2.26, 2.34, 2.34], "S": [2.67]}, "largest_move_of_a_host_atom_Å": 1.9, "the_cell's_moment_μB": 0, "highest_filled_orbital": {"eV": -0.18, "percent_on_the_guest": 1}, "lowest_empty_orbital": {"eV": 3.67, "percent_on_the_guest": 3}}, "-1": {"nearest_atoms_Å": {"Cd": [2.31, 2.32, 2.32], "S": [3.03]}, "largest_move_of_a_host_atom_Å": 0.27, "the_cell's_moment_μB": 0, "highest_filled_orbital": {"eV": -0.14, "percent_on_the_guest": 0}, "lowest_empty_orbital": {"eV": 3.87, "percent_on_the_guest": 0}}}}}, "structure": {"host": {"relaxed_in": "r²SCAN+rVV10", "relaxed_by": "our DFT code", "cell": {"a": 4.144, "c": 6.736}, "sites": [["Cd", "2b", "1/3", "2/3", 0], ["S", "2b", "1/3", "2/3", 0.3768]], "starting_structure": "a measured one from the Crystallography Open Database"}, "defect_in_r²SCAN+rVV10": {"supercell_vectors_Å": [[8.287, 0.0, -6.736], [-4.144, 7.177, -6.736], [4.144, 7.177, 6.736]], "the_16_nearest_atoms_from_the_guest_by_charge_Å": {"+1": [["Cd", -0.45, -0.24, -2.22], ["Cd", 1.31, -1.42, 1.35], ["Cd", -0.67, 1.83, 1.34], ["S", -1.49, -0.85, 2.04], ["S", 3.47, -0.37, 0.4], ["S", 1.39, 3.19, 0.58], ["S", 1.57, -1.52, -2.95], ["S", -0.54, 2.15, -2.94], ["Cd", -3.21, -1.82, 0.55], ["S", -2.6, -1.47, -2.7], ["S", 1.43, -3.79, 0.46], ["Cd", 1.5, 3.29, -1.95], ["S", -2.63, 3.16, 0.45], ["Cd", 3.59, -0.23, -2.13], ["Cd", 3.52, 2.0, 1.26], ["S", -0.56, 2.1, 3.86]], "-1": [["Cd", 0.01, 2.17, -0.85], ["Cd", 1.88, -1.1, -0.85], ["Cd", -1.9, -1.08, -0.84], ["S", -2.16, -1.23, 1.71], ["S", 2.17, -1.24, 1.7], ["S", 0.02, 2.5, 1.7], ["S", -0.02, -2.5, -1.84], ["S", 2.17, 1.24, -1.84], ["S", -2.16, 1.25, -1.84], ["Cd", 0.0, -2.32, 2.42], ["Cd", -2.0, 1.19, 2.43], ["Cd", 2.04, 1.17, 2.43], ["Cd", -0.02, -4.84, -0.96], ["Cd", 4.2, 2.41, -0.96], ["Cd", -4.18, 2.43, -0.96], ["S", 4.03, -2.35, -1.68]]}}}, "notes": {"on all the methods": ["Charges from +1 to −1 were calculated, in a supercell of 48 atoms whose images lie 10.7 Å apart. There, at one mean-value k-point, away from Γ, VASP relaxed 52 defect structures with PBEsol, and then, with r²SCAN+rVV10, the best at each charge that the defect held. A relaxation stops, often at its first step in the second functional, once it is predicted to gain under 4 meV more in the first or 8 meV in the second (16 after its first step), and that gain is counted. One that runs out of steps may have up to 50 meV left. The size correction (after Kumagai and Oba) uses a static permittivity of 8.5 to 9.1 by axis. Of the structures in PBEsol, 36 began from random places, at charges of +1, 0 and −1, and ten of these came to no usable end. Where PBEsol left other forms near the best there, the lowest few were relaxed in r²SCAN+rVV10 too. Last, three in PBEsol began from the best structure of a nearby charge. That stage, with its finds carried to nearby charges, lowered the first supercell's own state by 0.08 eV at +1. Since the first supercell's size can decide between close structures, three more of them, at charges of +1 and −1, were relaxed in r²SCAN+rVV10 in a larger one too. No clearly lower state came of that. After all that, one more structure was supplied, since other runs of ours suggested a lower state or a further stable charge. At +1 there was one that we had reached by relaxations, at this charge or others, from a starting structure with the guest in a host atom's place and that atom beside it. That one was relaxed in r²SCAN+rVV10 in the first supercell and, if it was sound there, in the larger one, which decides. That lowered r²SCAN+rVV10's own state by 0.55 eV at +1. Each form that we had reached so was also tried in PBEsol at any nearby charge where it seemed promising, and only the best were supplied.", "But for what was supplied, only its likeliest places and some random ones were calculated, so a lower one may have been missed.", "A guest that takes a host atom's site, and leaves that atom between the others, can count as this defect too, but the search often misses such forms. The values aren't compared with those of the two as separate defects, which may cost less.", "Only the nearest neighbours are listed, so longer bonds may be left out.", "Every value leaves out spin–orbit coupling, which in r²SCAN+rVV10 hardly changes the host's gap.", "The host was relaxed with its symmetry kept. On a coarser k-mesh that both codes took, VASP's gap with the supercell's PAW files differs from our DFT code's in HSE06 by −0.007 eV (−0.3%), and in DD-RSH-CAM by +0.011 eV (+0.4%).", "DD-RSH-CAM's share of exact exchange comes from the electronic permittivity in r²SCAN, and wasn't made self-consistent. Fitted to the screening in the random-phase approximation on r²SCAN's bands, its inverse range is 1.25 Å⁻¹.", "The search can still miss a lower structure. In 91 settled defects of a random sample, twelve further random starting structures at each charge that they held lowered the least energy at some Fermi level by over 0.1 eV in 11, in r²SCAN's first supercell. The median of those falls was 0.4 eV (17% of the gap), and the largest 1.9 eV. Counting unstable charges too, 27 of 424 states fell by over 0.1 eV. This record's values include no such further random structures.", "At a charge of +1, the stage with random starts replaced the search's earlier state, for a gain of under 0.5 eV. That earlier state may not have gone on to any larger supercell or hybrid, where it could be the lower. ", "To scale any error here, 0.1 eV is 4.5% of this crystal's gap in HSE06. The tests and other runs of ours that the methods' notes cite mostly used earlier builds of the programs."], "on r²SCAN+rVV10": ["Aligned by the mean electrostatic potential, HSE06's valence-band top lies 0.38 eV below r²SCAN+rVV10's, and its conduction-band bottom 0.25 eV above r²SCAN+rVV10's, whose gap is 1.60 eV with the supercell's settings. Unless it is said below, a deep level stays put while those edges move, so its depth changes by that edge's shift.", "With r²SCAN+rVV10, VASP also relaxed the states that are stable or nearly so in a larger supercell, of 96 atoms whose images lie 13.5 Å apart, and corrected them likewise. That changed their energies by −0.05 eV at +1 and +0.04 eV at −1. One more state was run in that cell, but at a charge of 0, a carrier that was held in the first cell didn't stay localised there by our test, which can be too strict, so its energy is less sure. The results include those changes, while the structures are the first cell's. Any other charge takes the change of the nearest one that was repeated. Counting from the valence-band top, the first cell alone gave (+1/−1) at 0.54 eV.", "The level (+1/−1) takes more than one electron at once (negative U), and there the charge 0 lies 0.45 eV higher by a hydrogen-like estimate.", "At a charge of −1, it has 3 Cd at 2.34 Å. At a charge of +1, it has 3 Cd at 2.28 to 2.36 Å and 1 S at 2.67 Å, and one S atom has moved 1.9 Å away from it, and two S have formed a bond of 2.11 Å.", "From its element at 0 K, whatever else that would form, it costs 3.02 eV less.", "F₂ is taken as no richer than at 1000 K and 1 bar, and all else is at 0 K. With the Fermi level less than 0.22 eV below the conduction-band bottom its energy is below zero, so it would form until it had pushed the Fermi level back.", "The chemical potentials rest on energies at 0 K in r²SCAN+rVV10, by our DFT code, of the elements, the host and any competing phases, each relaxed within its symmetry and searched for lower magnetic states in small cells. Those phases were picked from lists of known and predicted crystals by earlier calculations and learned potentials' estimates, so one may have been missed. Unmeasured cells that seem to be only the host with a little of the guest weren't counted."], "on HSE06": ["Our DFT code then relaxed the perfect cell and four of the defect's structures in HSE06, on the same lattice but without dispersion forces. The perfect cell's atoms hardly moved. The valence-band top and the gap of 2.23 eV are HSE06's by our DFT code for the crystal's own cell, whose atoms were relaxed likewise, but on a k-mesh and with its symmetry kept. That hardly changed the gap.", "At each structure's end our DFT code searched for a lower electronic state, with the net spin free. The atoms were held in that search, so it can miss a state that is lower only once they have moved. For the states that count it found none more than 0.03 eV lower.", "Last, this hybrid relaxed the defect straight from each supplied structure. At +1 that gave the state that counts, whose gain on relaxing is from there.", "With r²SCAN+rVV10, VASP also relaxed the states that are stable or nearly so in a larger supercell, of 96 atoms whose images lie 13.5 Å apart, and corrected them likewise. That changed their energies by −0.05 eV at +1 and +0.04 eV at −1. One more state was run in that cell, but at a charge of 0, a carrier that was held in the first cell didn't stay localised there by our test, which can be too strict, so its energy is less sure. HSE06 wasn't run in that cell, and its energies at those charges are given the same changes. Any other charge takes the change of the nearest one that was repeated.", "As the Fermi level rises through the gap, the defect's charge goes from +1 to −1. (+1/−1) lies 0.71 eV above the valence-band top and 1.52 eV below the conduction-band bottom. It takes more than one electron at once (negative U), and there the charge 0 lies 0.57 eV higher by a hydrogen-like estimate.", "Counting from the valence-band top, the study from r²SCAN+rVV10's energies, in the same gap, has (+1/−1) at 0.59 eV.", "At a charge of −1, it has 3 Cd at 2.34 Å. At a charge of +1, it has 3 Cd at 2.28 to 2.36 Å and 1 S at 2.68 Å, and one S atom has moved 1.9 Å away from it, and two S have formed a bond of 2.10 Å.", "The defect's own relaxation in HSE06 gained 0.01 eV at +1, 0.02 eV at 0 and 0.00 eV at −1."], "on DD-RSH-CAM": ["Our DFT code then relaxed the perfect cell and four of the defect's structures in DD-RSH-CAM, on the same lattice but without dispersion forces. The perfect cell's atoms hardly moved. The valence-band top and the gap of 2.81 eV are DD-RSH-CAM's by our DFT code for the crystal's own cell, whose atoms were relaxed likewise, but on a k-mesh and with its symmetry kept. That hardly changed the gap. DD-RSH-CAM's share of exact exchange falls from 100% at short range to 18% at long range, which is the inverse of the crystal's electronic permittivity, and is half way between at 0.4 Å.", "At each structure's end our DFT code searched for a lower electronic state, with the net spin free. The atoms were held in that search, so it can miss a state that is lower only once they have moved. For the states that count it found none more than 0.03 eV lower.", "Last, this hybrid relaxed the defect straight from each supplied structure. At +1 that gave the state that counts, whose gain on relaxing is from there.", "With r²SCAN+rVV10, VASP also relaxed the states that are stable or nearly so in a larger supercell, of 96 atoms whose images lie 13.5 Å apart, and corrected them likewise. That changed their energies by −0.05 eV at +1 and +0.04 eV at −1. One more state was run in that cell, but at a charge of 0, a carrier that was held in the first cell didn't stay localised there by our test, which can be too strict, so its energy is less sure. DD-RSH-CAM wasn't run in that cell, and its energies at those charges are given the same changes. Any other charge takes the change of the nearest one that was repeated.", "As the Fermi level rises through the gap, the defect's charge goes from +1 to −1. (+1/−1) lies 1.06 eV above the valence-band top and 1.75 eV below the conduction-band bottom. It takes more than one electron at once (negative U), and there the charge 0 lies 0.81 eV higher.", "Counting from the valence-band top, the study from r²SCAN+rVV10's energies, in HSE06's gap of 2.2 eV, has (+1/−1) at 0.59 eV. That puts (+1/−1) 1.64 eV below HSE06's conduction-band bottom.", "At a charge of −1, it has 3 Cd at 2.32 Å. At a charge of +1, it has 3 Cd at 2.26 to 2.34 Å and 1 S at 2.67 Å, and one S atom has moved 1.9 Å away from it, and two S have formed a bond of 2.09 Å.", "The defect's own relaxation in DD-RSH-CAM gained 0.02 eV at +1, 0.06 eV at 0 and 0.01 eV at −1."]}, "run_times": ["HSE06 single point, with a search for lower states, in our DFT code (48 atoms): 294 s on 8 vCPUs (AMD EPYC).", "HSE06 relaxation, with a search for lower states, in our DFT code, 4 runs (48 to 49 atoms): 166 to 1,386 s each on 8 vCPUs (AMD EPYC, Intel Xeon).", "HSE06 band edges of the host in our DFT code (4 atoms): 8 s on 16 vCPUs (AMD EPYC).", "HSE06 relaxation of the host's own cell in our DFT code (4 atoms): 7 s on 8 vCPUs (AMD EPYC).", "DD-RSH-CAM single point, with a search for lower states, in our DFT code (48 atoms): 407 s on 8 vCPUs (AMD EPYC).", "DD-RSH-CAM relaxation, with a search for lower states, in our DFT code, 4 runs (48 to 49 atoms): 246 to 2,359 s each on 8 vCPUs (AMD EPYC, Intel Xeon).", "DD-RSH-CAM band edges of the host in our DFT code (4 atoms): 10 s on 16 vCPUs (AMD EPYC).", "DD-RSH-CAM relaxation of the host's own cell in our DFT code (4 atoms): 24 s on 8 vCPUs (Intel Xeon).", "HSE06 relaxation, with a search for lower states, in our DFT code (49 atoms): 16 s on one H100.", "DD-RSH-CAM relaxation, with a search for lower states, in our DFT code (49 atoms): 22 s on one H100.", "HSE06 single point of a reference in our DFT code (2 atoms): 5 s on 8 vCPUs (AMD EPYC).", "r²SCAN+rVV10 single point, with a search for lower states, in our DFT code, 3 runs (48 to 49 atoms): 48 to 67 s each on 8 vCPUs (AMD EPYC, AMD EPYC 9755, Intel Xeon).", "r²SCAN+rVV10 single point of a reference in our DFT code (2 atoms): 4 s on 8 vCPUs (AMD EPYC)."]}